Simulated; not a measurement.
{"formula": "CrP4O12", "space_group": "C2/c", "property": "orbital make-up of the electronic states", "method": {"name": "r²SCAN+U (U = 1 eV on Cr), with Löwdin's projections of the states", "program": "our DFT code", "known_error": "In our tests on eleven compounds of Cr to Ni, VASP's U, which acts on other orbitals than our DFT code's, gave the d states 1 to 9 points more of the valence edge, in one made the lowest empty state another band's, and moved the d states' centre up by up to 0.4 eV and the anion's p down by up to 0.6 in the five where those were compared, while another choice of orbitals often changes a share by 10 to 60% of itself."}, "notes": ["Our DFT code projects the states on free atoms' orbitals, made orthogonal by Löwdin's method, and our own script averages over energy, so counts and shares are approximate.", "A shell's centre is the mean energy of the middle 80% of its filled states, over all its element's atoms, and its marks are the means around their 10% and 90% points. Its count includes its share of the bonds, so a formally empty shell has one too.", "Energies are from the valence-band top, and states are counted down to −12 eV. A shell may have gaps between its marks, so its centre is a mean and needn't be a level. Weight in a distant band can pull a mark far out, and the centre too.", "The U lowers the filled states of the shell that it acts on and raises the empty ones, so these figures depend on its size.", "The shares of the highest filled and the lowest empty state are means over any states that are degenerate with them. Those within 0.3 eV can differ, since a flatter band nearby can outweigh that state.", "The rest of the states lies in shells that aren't named, such as most elements' outer s, or in no orbital, as between the atoms. Most metals' empty p shells aren't projected on, so their neighbours' counts and shares take in part of that weight.", "The remaining notes are on the crystal's structure and ground state.", "r²SCAN+U can choose the wrong magnetic order, or give one to a crystal that really has none."], "caution": "Some of these results are doubtful; see the notes after them.", "values": {"filled_shells": {"Cr 3d": {"electrons_per_atom": 3.9, "centre_eV": -3.04, "lower_mark_eV": -6.7, "upper_mark_eV": -0.4}, "P 3p": {"electrons_per_atom": 1.1, "centre_eV": -6.25, "lower_mark_eV": -10.3, "upper_mark_eV": -1.9}, "O 2p": {"electrons_per_atom": 4.9, "centre_eV": -3.62, "lower_mark_eV": -7.8, "upper_mark_eV": -1.0}}, "shares_within_0.3_eV_of_the_valence_band_top_percent": {"O 2p": 78, "Cr 3d": 17, "P 3p": 2, "the rest": 3}, "shares_within_0.3_eV_of_the_conduction_band_bottom_percent": {"O 2p": 62, "Cr 3d": 35, "P 3p": 1, "the rest": 3}, "shares_of_the_highest_filled_state_percent": {"O 2p": 85, "Cr 3d": 10, "P 3p": 2, "the rest": 3}, "shares_of_the_lowest_empty_state_percent": {"O 2p": 66, "Cr 3d": 30, "P 3p": 1, "the rest": 3}, "other_spins_edge_below_the_valence_band_top_eV": 0.26, "other_spins_edge_above_the_conduction_band_bottom_eV": 2.91, "top_and_bottom_have_opposite_spins": false}, "structure": {"cell": {"a": 9.275, "b": 13.602, "c": 7.417, "beta": 112.25}, "sites": [["Cr", "4e", 0, 0.1335, 0.25], ["P", "8f", 0.0565, 0.3349, 0.0975], ["P", "8f", 0.1364, 0.078, 0.6966], ["O", "4e", 0, 0.3909, 0.25], ["O", "4e", 0, 0.8753, 0.25], ["O", "8f", 0.059, 0.3435, 0.6005], ["O", "8f", 0.1208, 0.0316, 0.1856], ["O", "8f", 0.1122, 0.2326, 0.1805], ["O", "8f", 0.1438, 0.1269, 0.5188], ["O", "8f", 0.2131, 0.3939, 0.123]], "relaxed_in": "r²SCAN+U (U = 1 eV on Cr)", "starting_structure": "a calculated one from the Alexandria database"}, "ground_state": {"method": "r²SCAN+U", "program": "our DFT code", "energy_above_hull_meV_per_atom": 74, "magnetic_order": "ferromagnetic"}, "notes_on_the_results": {"notes": ["What a shell has below the lowest energy that is counted, as in the 2s bands of N, O and F, is left out, so its count can be short. That limit may run through a band here, so the marks and centres of P 3p may depend on it.", "The remaining notes are on the crystal's structure and ground state.", "The electrons with a U may settle in several states, and this is the lowest that a search found in this cell.", "In our tests on oxides of tetravalent or pentavalent Cr, so narrow a gap in r²SCAN with a U was typically a quarter of HSE06's. So it may be several times too narrow, though the only one that we could set against measurement was too wide."]}, "run_times": {"this_property": ["Our DFT code, r²SCAN+U single point with density of states (34 atoms, 80 k-points, 8×8×8 k-mesh for the density of states, spin-polarised): 2.3 min on 16 vCPUs (AMD EPYC)."]}}